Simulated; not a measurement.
{"formula": "Na3YCr2S6", "space_group": "C2/m", "property": "refractive index and optical absorption", "method": {"name": "r²SCAN by independent particles, moved to HSE06's gap, without excitons, local fields, phonons or spin–orbit coupling", "program": "dft", "known_error": "We have no test on magnets, and in our tests on 54 other crystals with direct gaps over 1.2 eV, it missed the refractive index measured below the gap by 3% on average."}, "notes": ["In a magnet one shift for all transitions is crude, and those within an ion's own shell, which colour many such crystals, are missing.", "HSE06 can open a false gap in a magnetic chalcogenide, pnictide or intermetallic compound of V, Cr, Fe, Co or Ni that is really a metal, or make a real gap far too wide: in one of our tests three times the measured one.", "The onsets share the error of HSE06's gap. In our tests on 44 magnetic insulators of 3d metals, HSE06 missed the measured gap, mostly an edge of absorption, by 0.7 eV on average, and was usually too wide.", "The remaining notes are on the crystal's structure and ground state.", "r²SCAN can choose the wrong magnetic order, or give one to a crystal that really has none."], "caution": "The crystal's structure or ground state is in some doubt; see the notes after the results.", "structure": {"cell": {"a": 6.397, "b": 11.087, "c": 6.923, "beta": 108.16}, "sites": [["Na", "2a", 0, 0, 0], ["Na", "4g", 0, 0.338, 0], ["Y", "2d", 0, 0.5, 0.5], ["Cr", "4h", 0, 0.1672, 0.5], ["S", "4i", 0.2095, 0, 0.711], ["S", "8j", 0.2484, 0.1809, 0.2898]], "relaxed_in": "r²SCAN", "starting_structure": "a calculated one from the Alexandria database"}, "values": {"refractive_index_at_long_wavelengths": 2.42, "electronic_permittivity": 5.87, "refractive_index_at_589_nm": 2.62, "refractive_index_at_589_nm_by_polarisation": {"perpendicular to the ab plane": 2.42, "along b": 2.71, "along a": 2.71}, "birefringence_at_long_wavelengths": 0.201, "birefringence_at_589_nm": 0.286, "abbe_number": 7.7, "onset_of_direct_absorption_at_1_per_μm_eV": 2.83, "onset_above_band_gap_eV": 0.2, "onset_of_direct_absorption_at_10_per_μm_eV": 2.88, "direct_absorption_at_589_nm_per_μm": 0, "efficiency_of_an_ideal_solar_cell_0.5_μm_thick_by_direct_absorption_percent": 6.0}, "ground_state": {"method": "r²SCAN", "program": "dft", "energy_above_hull_meV_per_atom": 41, "magnetic_order": "antiferromagnetic"}, "notes_on_the_results": {"notes": ["Every transition is moved up by 0.82 eV, which makes the least direct gap 2.83 eV, as in HSE06. The band gap in HSE06 is 2.64 eV, and without phonons nothing is absorbed between the two.", "The transition across r²SCAN's least direct gap is forbidden or nearly so: its Kane energy 2|p|²/m is under 0.01 eV. The first transition at that point whose mean Kane energy is 1 eV or more lies 1.31 eV higher. But absorption is strong just above that gap, so the transition across the least direct gap doesn't describe the edge.", "The polarisations' onsets lie close together: their spread, from where one reaches 1 per μm to where all do, is 0.04 eV.", "Up to 10 eV, the mean ε₂, smoothed by 0.1 eV, has peaks of 7.6 at 4.4 eV, 6.7 at 5.2 eV, 5.9 at 6.4 eV and 5.5 at 8.8 eV.", "Sunlight (AM1.5G) offers 4.6 mA/cm² above the band gap of 2.64 eV, of which a film 500 nm thick on a mirror, with no reflection at its front, absorbs 2.8 by direct transitions. With only the radiative loss of a perfect absorber with that gap, a film's efficiency would be 6.0%.", "The remaining notes are on the crystal's structure and ground state.", "Without a U, the gap in r²SCAN of a compound with moments on an open d shell can be several times too narrow."]}, "run_times": {"this_property": ["HSE06 single point with band energies (24 atoms, 24 k-points, bands at 7 k-points, spin-polarised): 79 s on 16 vCPUs (Intel Xeon).", "r²SCAN single point with independent-particle optics (24 atoms, 96 k-points, 24-point k-mesh for the optics, 223 bands, k·p interpolation between the k-points, spin-polarised): 2.7 min on 16 vCPUs (Intel Xeon).", "r²SCAN single point with independent-particle optics (24 atoms, 96 k-points, 1 k-point for the optics, 68 empty bands, spin-polarised): 42 s on 16 vCPUs (Intel Xeon).", "Together these used 75 vCPU-minutes."]}}